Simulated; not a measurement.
{"formula": "RbLiMoO4", "space_group": "Cc", "property": "surface energy and band edges", "of": {"face": "(0 0 1)", "terminations": ["LiO, with 2 O at 0.86 Å beneath it as cut", "Rb, with O at 0.65 Å beneath it as cut"]}, "method": {"name": "r²SCAN on a slab", "program": "dft"}, "notes": ["Those differ slightly, which adds to the error of any difference between the runs, and can by itself fail a check.", "The cut breaks 14.5 Rb–O (2.94 to 3.28 Å) and 3.6 Li–O (1.91 Å) bonds per nm², for the two new faces together.", "The slab's two sides differ, so its energy and stress are their means, and any pair of numbers is in the order of the terminations.", "The slab is bare and stoichiometric. A learned potential (PET-OMat) chose its cut.", "The remaining notes are on the crystal's structure and ground state.", "In a wide-gap oxide of Ti, V, Nb, Ta, Mo or W, the gap in r²SCAN is typically 0 to 15% below the measured edge of absorption, by our tests."], "caution": "Some of these results are doubtful; see the notes after them.", "values": {"mean_surface_energy_J_per_m2": null, "ionisation_energy_eV": null, "electron_affinity_eV": null}, "structure": {"cell": {"a": 9.717, "b": 5.668, "c": 10.034, "beta": 111.07}, "sites": [["Rb", "4a", 0, 0.2187, 0], ["Li", "4a", 0.1194, 0.2407, 0.3708], ["Mo", "4a", 0.2444, 0.2499, 0.7468], ["O", "4a", 0.1152, 0.0594, 0.7783], ["O", "4a", 0.2022, 0.4546, 0.2739], ["O", "4a", 0.236, 0.2118, 0.5693], ["O", "4a", 0.4243, 0.1851, 0.8661]], "relaxed_in": "r²SCAN", "starting_structure": "a calculated one from the Materials Project", "slab": {"atoms": 42, "thickness_A": 28.1, "surface_cell": {"a": 5.62, "b": 5.62, "gamma": 119.5}}}, "ground_state": {"method": "r²SCAN", "program": "dft", "energy_above_hull_meV_per_atom": 0, "magnetic_order": "none"}, "notes_on_the_results": {"notes": ["As cut, the slab has an electric field inside, from a polar cut or from charge that passes between its sides, and it wasn't relaxed. Another termination of this face needn't have one. Such a field tilts a slab's levels, and makes its energy depend on its thickness. So its figures are unreliable, and none is given as a value."], "on_the_method": {"known_error": "None applies, since it gives no value."}}, "run_times": {"this_property": ["The learned potential PET-OMat, first guess at the structure, which DFT may not use (14 atoms): 12 s on 4 vCPUs (AMD EPYC).", "The learned potential PET-OMat, screening and relaxations of candidate slabs, 5 runs (at most 128 atoms): from 98 s (1 face) to 15 min (15 faces) on 16 vCPUs (AMD EPYC), summing to 26 min.", "r²SCAN single point, 18 runs: from 9 s (28 atoms, 24 k-points) to 11 min (140 atoms, 30 k-points, cell with vacuum) on 16 vCPUs (AMD EPYC), summing to 37 min.", "r²SCAN single point, 3 runs (14 atoms): from 9 s to 17 s (both of those: 48 k-points) on 4 vCPUs, summing to 38 s.", "r²SCAN single point (14 atoms, 81 k-points): 37 s on 4 vCPUs (Intel Xeon Platinum 8175M).", "r²SCAN single point (56 atoms, 9 k-points, cell with vacuum): 4 s on one H100 GPU.", "r²SCAN single point, 2 runs: 17 s (28 atoms, 36 k-points) and 43 s (84 atoms, 6 k-points, cell with vacuum) on 16 vCPUs.", "r²SCAN relaxation in a fixed cell (56 atoms, 4 k-points, cell with vacuum, 6 steps): 2.2 min on 4 vCPUs (Intel Xeon Platinum 8259CL).", "r²SCAN relaxation in a fixed cell (84 atoms, 4 k-points, cell with vacuum, 5 steps): 42 s on 16 vCPUs (AMD EPYC).", "r²SCAN relaxation in a fixed cell, 2 runs (4 k-points, cell with vacuum): 50 s (84 atoms, 6 steps) and 2.4 min (140 atoms, 7 steps) on 16 vCPUs (AMD EPYC).", "r²SCAN single point with band energies, 2 runs (bands at 14 k-points, cell with vacuum): 1.8 min (84 atoms, 9 k-points) and 4.7 min (140 atoms, 6 k-points) on 16 vCPUs (AMD EPYC).", "r²SCAN single point with band energies, 2 runs (14 atoms, bands at 1 k-point): 10 s (24 k-points) and 10 s (30 k-points) on 4 vCPUs (Intel Xeon).", "HSE06 single point with band energies (14 atoms, 24 k-points, bands at 2 k-points): 16 s on 16 vCPUs (AMD EPYC).", "HSE06 single point (56 atoms, 4 k-points, cell with vacuum): 75 s on 16 vCPUs (AMD EPYC).", "r²SCAN single point, 4 runs (cell with vacuum): from 77 s (70 atoms, 8 k-points) to 12 min (70 atoms, 60 k-points) on 16 vCPUs (AMD EPYC), summing to 21 min.", "Together these used 26 vCPU-hours and 4 s of an H100.", "These runs were for 7 cuts of its faces together."]}}